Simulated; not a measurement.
{"material": "amorphous SiO₂/largely crystalline HfO₂ with an oxide layer of 50% Pb and 50% Sr", "family": "dipole layers between amorphous silica and largely crystalline hafnia", "design": {"dopant": "Sr", "codopant": "Pb", "share": 50}, "added_cations_1e14_per_cm2": {"Pb": 3.63, "Sr": 3.63}, "method": "Learned potentials made this structure. NEP89 quenched the two films, and PET-MAD relaxed them, and then, with every mass set to 25 u, melted the middle of the stack at 5000 K, held it at 3200 K for 4.5 ps, cooled it to 1400 K in 9 ps and then to 100 K, and relaxed it. r²SCAN at 500 eV (PAW, Γ point, dipole correction) then relaxed it for up to 12 steps, towards 0.12 eV/Å. Atoms tagged 0 stayed where the potentials put them, and those tagged 2 moved as one body. The undoped stacks' and crystalline oxides' values were calculated beforehand in the DFT code, with the same PAW files. A threshold shift is the vacuum step of a blank, which is the same stack with a layer of HfO₂, less this stack's.", "check_against_measurements": "This method missed its check: for six elements, differences between mean shifts were 0.32 V off, where 0.25 was allowed and predicting no change gives 0.44. That supports a large change's direction, and not its size. The other quantities are unchecked. No measured shift was compared for Pb. Measured with Sr alone, in other stacks: the most negative of five caps of unknown dose (Kirsch et al., Applied Physics Letters, 2008), whose shifts were 0.25 to 0.6 V in size (Sivasubramani et al., VLSI Symposium 2007).", "limits": "There is no silicon channel, gate metal or fixed charge, and the layer was put at the interface by hand. The potentials have no explicit long-range electrostatics. PET-MAD's energies favour large dipoles more than r²SCAN's do, so it probably exaggerates differences between layers. The slab's free faces can set its gap. The melt's height is fixed by an assumed volume for each oxide, which the added thickness mostly repeats.", "note": "This is one small glass. Its step scatters from glass to glass by 0.6 to 1.2 V, depending on the layer, so only the mean of many is a prediction. A state's shares are as the DFT code divides it among the atoms, and another division would give other shares.", "zero_of_the_shifts": "The blank only adds HfO₂ to HfO₂, which should shift nothing, yet its vacuum step lies 0.26 ± 0.05 V from that of the stack with no layer, for an unknown cause. So the zero of these shifts is unsure by about that much, and those from the blank were mostly more negative than the measured ones.", "threshold_shift_of_all_cells_V": {"mean": -1.064, "standard_error": 0.081, "cells": 126, "mean_from_the_stack_with_no_layer": -0.791}, "r2SCAN": {"vacuum_step_hafnia_less_silica_eV": 0.043, "slab_gap_eV": 2.963, "highest_filled_state_shares": {"O": 0.7, "Si": 0.02, "Hf": 0.02, "Pb": 0.25, "Sr": 0.01}, "lowest_empty_state_shares": {"O": 0.4, "Si": 0.01, "Hf": 0.02, "Pb": 0.52, "Sr": 0.05}, "threshold_shift_V": -1.733, "largest_force_left_eV_per_angstrom": 0.11, "dopants": {"Pb": {"effective_coordination_number": 3.31, "oxygen_bond_angstrom": 2.332, "share_of_its_oxygens_on_Si": 0.25, "share_of_its_oxygens_on_Hf": 0.75}, "Sr": {"effective_coordination_number": 5.28, "oxygen_bond_angstrom": 2.547, "share_of_its_oxygens_on_Si": 0.42, "share_of_its_oxygens_on_Hf": 0.58}}, "Si_O_Si_bridges": 45, "oxygens_on_one_Si": 6, "O_O_bonds": 0}, "structure_from_the_learned_potentials": {"cell_angstrom": [10.5, 10.5, 29.0], "elements": "O O O O O O O O O Si O O Si Si O Si Si Si O O O O O O O Si O O O O O Si O O O O O O O O O O Si Si Si O Si O O O Si O O O Si Si O O Si Si Si O Si O Si Si O O Si O Si Si O Hf O O O O O O O Hf Hf O O O Hf Hf O Hf O O O Hf Hf O Hf O O O Hf O O O O O O Hf O O O O Hf O O Hf O Hf Hf O O O O Hf O Hf O O O O O Hf O Hf Hf O Hf Hf O Hf O Hf O O O O O Pb Pb O Sr Sr Pb O Sr O Sr O Pb O", "tags": "1001000100101011101011011101100011011110001100100000001011101111101100002221211212211121211222111111121212112122211111221221121112222212212221221111111111111111", "positions_angstrom": [[2.7, 1.928, 10.207], [7.977, 2.748, 6.695], [0.426, 9.484, 7.278], [9.262, 8.073, 11.688], [2.584, 2.646, 5.568], [4.185, 0.449, 6.029], [9.515, 9.741, 5.091], [1.632, 5.917, 9.729], [2.039, 4.202, 7.594], [7.746, 1.691, 7.891], [0.294, 7.323, 14.585], [6.371, 1.012, 7.434], [2.136, 0.748, 9.273], [0.568, 9.525, 5.651], [9.119, 2.799, 12.801], [5.242, 4.86, 9.494], [1.515, 5.171, 11.212], [9.56, 9.828, 8.065], [5.254, 0.501, 10.107], [1.297, 8.131, 5.154], [8.425, 6.189, 9.988], [3.106, 9.872, 9.432], [8.597, 4.931, 5.454], [1.409, 6.385, 12.299], [7.47, 1.989, 9.471], [3.641, 2.912, 11.06], [0.085, 3.268, 6.066], [0.173, 4.716, 13.901], [5.364, 5.794, 10.797], [8.351, 9.051, 7.31], [9.152, 0.88, 7.895], [5.559, 10.349, 6.687], [8.325, 0.584, 14.137], [0.149, 4.308, 11.286], [2.138, 6.81, 7.33], [0.776, 0.187, 9.784], [9.589, 9.033, 9.492], [7.017, 1.439, 11.98], [2.805, 4.274, 11.396], [9.245, 4.48, 8.038], [2.243, 1.184, 7.72], [7.773, 6.522, 7.405], [9.74, 4.28, 12.647], [5.31, 7.244, 11.56], [9.147, 3.828, 6.529], [1.614, 5.299, 5.271], [8.498, 1.288, 12.742], [8.038, 7.598, 5.068], [1.598, 0.23, 5.318], [6.657, 4.666, 8.665], [1.607, 3.85, 6.076], [4.051, 5.562, 8.588], [10.165, 6.702, 6.434], [6.602, 9.758, 5.547], [6.774, 0.914, 10.466], [1.216, 6.734, 5.994], [4.42, 7.476, 12.823], [8.626, 5.477, 12.491], [4.705, 9.596, 9.44], [2.69, 1.112, 6.151], [8.287, 6.728, 11.521], [2.495, 5.767, 14.763], [8.907, 9.484, 10.903], [4.93, 8.311, 10.356], [1.137, 6.101, 14.002], [8.066, 5.465, 8.585], [4.825, 3.39, 10.028], [7.435, 9.911, 10.398], [8.619, 6.443, 6.032], [5.19, 9.317, 7.919], [2.451, 5.576, 8.342], [8.099, 9.102, 5.698], [5.558, 3.934, 22.114], [4.088, 7.434, 23.502], [2.792, 2.187, 23.877], [4.423, 0.655, 18.172], [5.235, 9.184, 23.927], [6.945, 5.724, 20.17], [2.803, 9.62, 15.101], [8.088, 3.936, 21.924], [5.63, 9.416, 16.433], [6.674, 5.684, 22.405], [1.424, 2.187, 22.402], [4.224, 2.199, 20.205], [9.427, 4.495, 17.889], [9.496, 5.677, 20.156], [1.425, 9.186, 22.4], [0.418, 5.72, 18.674], [10.486, 2.184, 23.928], [2.984, 0.456, 19.813], [6.926, 0.483, 18.435], [2.793, 9.189, 23.874], [2.792, 5.69, 23.876], [4.088, 0.434, 23.504], [8.365, 3.958, 19.701], [2.198, 2.016, 16.014], [2.942, 3.898, 19.75], [4.373, 3.772, 18.152], [1.702, 4.222, 18.171], [4.473, 7.426, 18.16], [8.285, 0.491, 19.892], [2.838, 7.436, 21.917], [1.673, 9.188, 20.248], [5.233, 5.683, 23.927], [4.215, 9.234, 19.892], [8.042, 5.687, 23.881], [6.874, 3.853, 18.351], [5.62, 2.233, 18.827], [0.308, 3.937, 22.115], [6.969, 9.088, 20.231], [0.309, 7.436, 22.114], [10.486, 9.186, 23.927], [9.339, 7.436, 23.507], [7.037, 7.377, 18.194], [6.957, 2.221, 20.359], [5.586, 5.616, 18.444], [10.271, 9.896, 16.735], [0.492, 9.038, 18.349], [4.087, 3.933, 23.505], [8.088, 0.436, 21.923], [9.691, 7.33, 18.168], [8.044, 2.188, 23.882], [8.089, 7.435, 21.923], [3.292, 0.508, 16.406], [1.674, 5.694, 20.308], [6.675, 2.186, 22.407], [9.474, 9.384, 19.653], [4.805, 1.478, 15.299], [4.14, 5.639, 19.919], [2.838, 0.436, 21.918], [5.56, 0.436, 22.115], [9.341, 0.434, 23.506], [0.309, 0.436, 22.111], [1.423, 5.687, 22.401], [3.11, 7.451, 19.769], [5.235, 2.185, 23.932], [6.676, 9.185, 22.404], [8.324, 7.419, 19.786], [5.562, 7.435, 22.114], [9.338, 3.935, 23.509], [8.044, 9.188, 23.88], [5.696, 9.096, 18.438], [2.835, 3.936, 21.921], [10.485, 5.686, 23.93], [5.764, 5.638, 16.402], [1.727, 7.382, 18.257], [6.899, 7.41, 11.926], [8.088, 6.103, 16.416], [4.604, 0.418, 13.319], [9.397, 0.252, 11.791], [1.372, 8.424, 10.444], [4.237, 7.522, 15.28], [0.418, 9.571, 14.648], [9.326, 2.117, 19.44], [3.683, 3.869, 15.664], [4.092, 2.329, 12.468], [0.421, 2.242, 17.598], [1.721, 2.149, 20.174], [6.958, 0.758, 15.98], [1.945, 0.084, 18.071]]}, "structure_after_r2SCAN": {"cell_angstrom": [10.5, 10.5, 29.0], "elements": "O O O O O O O O O Si O O Si Si O Si Si Si O O O O O O O Si O O O O O Si O O O O O O O O O O Si Si Si O Si O O O Si O O O Si Si O O Si Si Si O Si O Si Si O O Si O Si Si O Hf O O O O O O O Hf Hf O O O Hf Hf O Hf O O O Hf Hf O Hf O O O Hf O O O O O O Hf O O O O Hf O O Hf O Hf Hf O O O O Hf O Hf O O O O O Hf O Hf Hf O Hf Hf O Hf O Hf O O O O O Pb Pb O Sr Sr Pb O Sr O Sr O Pb O", "tags": "1001000100101011101011011101100011011110001100100000001011101111101100002221211212211121211222111111121212112122211111221221121112222212212221221111111111111111", "positions_angstrom": [[2.692, 1.895, 10.211], [7.977, 2.748, 6.695], [0.426, 9.484, 7.278], [9.233, 8.063, 11.681], [2.584, 2.646, 5.568], [4.185, 0.449, 6.029], [9.515, 9.741, 5.091], [1.61, 5.923, 9.704], [2.039, 4.202, 7.594], [7.746, 1.691, 7.891], [0.234, 7.17, 14.587], [6.371, 1.012, 7.434], [2.132, 0.726, 9.266], [0.568, 9.525, 5.651], [9.086, 2.764, 12.72], [5.237, 4.84, 9.484], [1.474, 5.14, 11.16], [9.56, 9.828, 8.065], [5.255, 0.485, 10.089], [1.297, 8.131, 5.154], [8.423, 6.199, 9.976], [3.103, 9.853, 9.446], [8.597, 4.931, 5.454], [1.337, 6.34, 12.254], [7.465, 1.969, 9.475], [3.628, 2.901, 11.046], [0.085, 3.268, 6.066], [0.177, 4.6, 13.82], [5.381, 5.758, 10.79], [8.351, 9.051, 7.31], [9.152, 0.88, 7.895], [5.559, 10.349, 6.687], [8.517, 0.49, 14.064], [0.118, 4.262, 11.196], [2.138, 6.81, 7.33], [0.76, 0.162, 9.734], [9.596, 8.979, 9.462], [7.024, 1.35, 11.986], [2.78, 4.269, 11.333], [9.245, 4.48, 8.038], [2.243, 1.184, 7.72], [7.773, 6.522, 7.405], [9.724, 4.226, 12.568], [5.301, 7.216, 11.521], [9.147, 3.828, 6.529], [1.614, 5.299, 5.271], [8.537, 1.231, 12.682], [8.038, 7.598, 5.068], [1.598, 0.23, 5.318], [6.657, 4.666, 8.665], [1.607, 3.85, 6.076], [4.051, 5.562, 8.588], [10.165, 6.702, 6.434], [6.602, 9.758, 5.547], [6.778, 0.874, 10.462], [1.216, 6.734, 5.994], [4.346, 7.442, 12.731], [8.624, 5.441, 12.453], [4.702, 9.58, 9.438], [2.69, 1.112, 6.151], [8.271, 6.71, 11.518], [2.495, 5.658, 14.624], [8.892, 9.448, 10.848], [4.954, 8.274, 10.307], [1.104, 6.0, 13.95], [8.066, 5.465, 8.585], [4.804, 3.371, 9.997], [7.42, 9.865, 10.335], [8.619, 6.443, 6.032], [5.19, 9.317, 7.919], [2.451, 5.576, 8.342], [8.099, 9.102, 5.698], [5.484, 3.823, 21.784], [4.014, 7.324, 23.171], [2.718, 2.077, 23.546], [4.337, 0.532, 17.842], [5.161, 9.073, 23.597], [6.868, 5.6, 19.837], [2.736, 9.566, 14.778], [8.014, 3.825, 21.594], [5.68, 9.246, 16.132], [6.6, 5.573, 22.075], [1.35, 2.076, 22.071], [4.146, 2.09, 19.888], [9.307, 4.432, 17.537], [9.423, 5.561, 19.828], [1.351, 9.075, 22.069], [0.339, 5.625, 18.347], [10.412, 2.073, 23.598], [2.894, 0.357, 19.497], [6.846, 0.372, 18.12], [2.719, 9.078, 23.544], [2.718, 5.58, 23.545], [4.014, 0.323, 23.174], [8.272, 3.858, 19.372], [2.117, 1.963, 15.663], [2.84, 3.784, 19.421], [4.269, 3.647, 17.82], [1.573, 4.096, 17.868], [4.394, 7.328, 17.838], [8.22, 0.412, 19.571], [2.764, 7.325, 21.587], [1.593, 9.076, 19.904], [5.159, 5.573, 23.596], [4.134, 9.129, 19.569], [7.968, 5.576, 23.55], [6.779, 3.73, 18.022], [5.52, 2.124, 18.511], [0.234, 3.826, 21.785], [6.891, 8.969, 19.897], [0.235, 7.326, 21.784], [10.412, 9.075, 23.597], [9.265, 7.325, 23.177], [6.961, 7.237, 17.883], [6.883, 2.116, 20.022], [5.501, 5.486, 18.126], [10.204, 9.788, 16.4], [0.401, 8.93, 18.042], [4.013, 3.823, 23.175], [8.014, 0.325, 21.592], [9.606, 7.243, 17.859], [7.97, 2.077, 23.551], [8.015, 7.324, 21.592], [3.132, 0.44, 16.134], [1.595, 5.599, 19.969], [6.601, 2.075, 22.076], [9.386, 9.297, 19.332], [4.729, 1.282, 15.054], [4.056, 5.525, 19.575], [2.764, 0.326, 21.588], [5.486, 0.325, 21.784], [9.267, 0.324, 23.175], [0.235, 0.325, 21.78], [1.349, 5.577, 22.071], [3.025, 7.345, 19.443], [5.161, 2.074, 23.601], [6.602, 9.075, 22.074], [8.248, 7.309, 19.472], [5.488, 7.324, 21.783], [9.264, 3.824, 23.178], [7.97, 9.078, 23.549], [5.637, 8.981, 18.155], [2.761, 3.825, 21.59], [10.411, 5.575, 23.599], [5.669, 5.5, 16.09], [1.65, 7.282, 17.916], [6.878, 7.38, 11.935], [8.03, 6.011, 16.102], [4.36, 0.243, 13.145], [9.402, 0.25, 11.656], [1.383, 8.424, 10.539], [4.179, 7.41, 15.179], [0.307, 9.424, 14.366], [9.245, 2.026, 19.078], [3.776, 3.71, 15.248], [4.071, 2.342, 12.462], [0.26, 2.198, 17.168], [1.642, 2.039, 19.86], [6.872, 0.615, 15.737], [1.824, 0.018, 17.756]]}, "run_times": ["melt and quench of 2 cells with the learned potential PET-MAD, 64 runs (160 atoms): 3,573 to 6,079 s each on 4 vCPUs (AMD EPYC, Intel Xeon).", "r²SCAN relaxation, 128 runs (160 atoms): 104 to 586 s each on 16 vCPUs (AMD EPYC, Intel Xeon).", "HSE06 single point, 4 runs (160 atoms): 405 to 635 s each on 16 vCPUs (AMD EPYC)."]}